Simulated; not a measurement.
{"formula": "BaY2O4", "space_group": "Pnma", "property": "point defect", "of": {"defect": "Ho on Y's site", "site": ["Y", "4c", 0.078, 0.25, 0.8911]}, "method": {"name": "HSE06 supercell at one k-point, with the atoms relaxed from where r²SCAN left them after a search in PBEsol, and corrected for its size, with r²SCAN's changes of energy in a larger supercell of 168 atoms, with the 4f electrons of Ho held in the core, as many as Ho³⁺ has", "program": "VASP 6.6.1, with our DFT code for the band gap and the permittivities, and pydefect 0.10.1 for the correction", "known_error": "This sort of defect wasn't checked systematically, but donors' levels deeper than 0.1 eV were 0.3 eV from measured ones on average, and anion vacancies' 0.5 eV; any level at which the 4f shell of Ho gains or loses an electron is missing, and so is any charge that needs one; those tests had no larger supercell and no relaxation in the hybrid."}, "notes": ["An electron that might trap itself beside it wasn't sought. An element's sites are numbered in the order in which the structure lists them.", "The remaining notes are on the crystal's structure and ground state.", "The gap in r²SCAN is typically 20 to 30% too narrow, by our tests."], "caution": "Some of these results are doubtful; see the notes after them.", "values": {"stable_charges": null, "transition_levels": null}, "structure": {"cell": {"a": 10.412, "b": 3.455, "c": 12.127}, "sites": [["Ba", "4c", 0.2468, 0.25, 0.1491], ["Y", "4c", 0.0735, 0.25, 0.3889], ["Y", "4c", 0.078, 0.25, 0.8911], ["O", "4c", 0.0709, 0.25, 0.5742], ["O", "4c", 0.2906, 0.25, 0.8405], ["O", "4c", 0.384, 0.25, 0.5183], ["O", "4c", 0.4813, 0.25, 0.283]], "relaxed_in": "r²SCAN", "starting_structure": "a calculated one from the Materials Project"}, "ground_state": {"method": "r²SCAN", "program": "our DFT code", "energy_above_hull_meV_per_atom": 0, "magnetic_order": "none"}, "notes_on_the_results": {"notes": ["Charges from +2 to −2 were calculated, in a supercell of 84 atoms whose images lie 10.4 Å apart. There, at one mean-value k-point, away from Γ, VASP relaxed 67 defect structures with PBEsol, and then, with r²SCAN, the best at each charge that the defect held. A relaxation stops, often at its first step in the second functional, once it is predicted to gain under 4 meV more in the first or 8 meV in the second, and that gain is counted. One that runs out of steps may have up to 50 meV left. The size correction (after Kumagai and Oba) uses a static permittivity of 17.5 to 18.7 by axis. Each of two sites of Y had its own search through the charges. The numbers here are for the site Y2, on which the defect costs least in r²SCAN, to within 0.1 eV, in mid-gap.", "VASP then relaxed the perfect cell and three of the defect's structures in HSE06, on the same lattice. The perfect cell's atoms moved by up to 0.01 Å, which gained 0.02 eV, and the defect's structures were given the same moves beforehand. The valence-band top is the perfect cell's highest level, moved by r²SCAN's step from its k-point to the true top. The gap of 4.85 eV is HSE06's by our DFT code on r²SCAN's structure, plus the 0.01 eV by which relaxing widened it at the cell's k-point.", "With r²SCAN, VASP also relaxed the states that are stable or nearly so in a larger supercell, of 168 atoms whose images lie 14.7 Å apart, and corrected them likewise. That changed their energies by −0.01 eV at +2, 0.00 eV at +1 and 0.00 eV at 0. HSE06 wasn't run in that cell, and its energies at those charges are given the same changes.", "Its levels in HSE06 aren't settled, since the study in r²SCAN, with self-interaction taken out, traps a hole on it, and the hybrid binds it less than that study does, and by under 0.6 eV if at all, starting from a structure from that study.", "Counting from the valence-band top, the study from r²SCAN's energies, in HSE06's gap of 4.84 eV on r²SCAN's structure, has (+1/0) at 0.49 eV. That study's energy at a charge of +1 isn't plain r²SCAN's, whose self-interaction tends to spread a carrier. The trapped hole's energy is taken from its orbital, as calculated in the same structure without that carrier. Not all of that study's levels are settled.", "These further numbers aren't settled. By HSE06's own states, at +2, +1 and 0, the metastable (+1/0) lies 0.24 eV above the valence-band top, and (+2/0) lies 0.27 eV above the valence-band top.", "The remaining notes are on the crystal's structure and ground state.", "Learned potentials relaxed some other structures of this formula and put them higher, and DFT didn't calculate them, so one may still be lower."]}, "run_times": {"this_property": ["Our DFT code, r²SCAN single point (28 atoms, 24 k-points): 22 s on 4 vCPUs (Intel Xeon 6975P-C).", "Our DFT code, HSE06 single point with band energies (28 atoms, 12 k-points, bands at 4 k-points): 2.0 min on 16 vCPUs (AMD EPYC).", "Our DFT code, r²SCAN single point with band energies (28 atoms, 48 k-points, bands at 4 k-points): 22 s on 4 vCPUs (Intel Xeon 6975P-C).", "Our DFT code, r²SCAN DFPT Γ-point phonons, permittivity and Born charges with their ground state (28 atoms, 24 k-points, further k-points of its own for the field's response): 56 s on 16 vCPUs (AMD EPYC).", "pydefect, finite-size charge corrections, 78 runs: 2 to 5 s each on 4 vCPUs, summing to 3.5 min.", "Its runs, timed or not, include those on the perfect crystal, and the semilocal search for the defect's structures."]}}